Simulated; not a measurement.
{"material": "RhBe", "structure_type": "space group Pm-3m", "space_group": "Pm-3m (221)", "method": "Plane-wave PAW DFT, on a perfect, fully ordered crystal. r²SCAN, PBEsol and RPBE each relaxed it at 0 K within its space group, and searched its primitive cell for a lower electronic or magnetic state. Each keeps its own lattice. The main method is r²SCAN, whose lattice and moments any further method takes, with no such search. Spin–orbit coupling is left out unless it's named. Each film or square line is a flawless single crystal at 295 K, with the bulk's bands, and with walls that are assumed to scatter every electron diffusely. Grain boundaries, liners, surface states and confinement are left out, so the narrowest widths only show that model's limit. It's solved in the relaxation-time approximation, in which each state takes the transport time of the nearest patch of the Fermi surface in the bulk's full Boltzmann solution for scattering by phonons. A mean is over 192 evenly spread orientations, as for long grains in series.", "lab_check": "This model passed its lab check on elemental metals' films. With diffuse faces the main method differed from 16 measured rises in resistivity of thin single-crystal films, of 6 elemental metals and nearly all from one laboratory, by 39% on average (12 too low), where our limit for passing is 50%, and gave about half of the one magnet's. It differed from 12 less certain values by a factor of 1.5 on average. An earlier study of this model missed a stricter limit on more films. Lines are unchecked. No compound has a firm check.", "conventional_cell_by_method": {"r²SCAN": {"a_A": 2.7649}, "PBEsol": {"a_A": 2.7529}, "RPBE": {"a_A": 2.7981}}, "primitive_cell_in_r²SCAN": {"vectors_A": [[2.7649, 0.0, 0.0], [0.0, 2.7649, 0.0], [0.0, 0.0, 2.7649]], "fractional_sites": [["Rh", 0.0, 0.0, 0.0], ["Be", 0.5, 0.5, 0.5]]}, "largest_difference_from_a_fuller_solution_on_the_Cartesian_axes_at_5_to_20_nm_percent": {"r²SCAN": 0.5, "PBEsol": 0.5, "RPBE": 0.6, "r²SCAN with spin–orbit coupling": 0.3}, "widths_nm": [2, 3, 4, 5, 7, 10, 15, 20, 30, 50], "mean_resistivity_uohm_cm": {"r²SCAN": {"bulk": 5.98, "film": [18.0, 14.4, 12.5, 11.3, 9.81, 8.67, 7.74, 7.27, 6.81, 6.46], "line": [32.9, 24.1, 19.6, 16.9, 13.7, 11.3, 9.48, 8.55, 7.63, 6.93]}, "PBEsol": {"bulk": 5.94, "film": [17.5, 14.1, 12.2, 11.0, 9.62, 8.52, 7.63, 7.18, 6.74, 6.4], "line": [31.8, 23.3, 19.0, 16.4, 13.4, 11.1, 9.29, 8.4, 7.53, 6.86]}, "RPBE": {"bulk": 6.61, "film": [18.9, 15.2, 13.2, 12.0, 10.5, 9.31, 8.37, 7.9, 7.44, 7.09], "line": [33.8, 24.9, 20.3, 17.6, 14.4, 12.0, 10.1, 9.18, 8.27, 7.57]}, "r²SCAN with spin–orbit coupling": {"bulk": 6.49, "film": [18.7, 15.0, 13.0, 11.8, 10.3, 9.18, 8.25, 7.78, 7.32, 6.97], "line": [33.4, 24.6, 20.1, 17.4, 14.2, 11.8, 9.98, 9.05, 8.14, 7.45]}}, "least_and_most_of_the_orientations_tried_in_r²SCAN_uohm_cm": {"film": {"5 nm": [10.7, 11.8], "10 nm": [8.42, 8.89], "20 nm": [7.17, 7.37]}, "line": {"5 nm": [15.8, 17.4], "10 nm": [10.9, 11.5], "20 nm": [8.34, 8.63]}}, "by_top_face_in_r²SCAN_uohm_cm": {"(001), with the current along [100]": {"film": {"5 nm": 11.0, "10 nm": 8.51, "20 nm": 7.19}, "line": {"5 nm": 15.8, "10 nm": 10.9, "20 nm": 8.36}}, "(001), with the current at right angles to [100]": {"film": {"5 nm": 11.0, "10 nm": 8.51, "20 nm": 7.19}, "line": {"5 nm": 15.8, "10 nm": 10.9, "20 nm": 8.36}}, "(110), with the current along [001]": {"film": {"5 nm": 10.7, "10 nm": 8.42, "20 nm": 7.17}, "line": {"5 nm": 15.8, "10 nm": 10.9, "20 nm": 8.34}}, "(110), with the current at right angles to [001]": {"film": {"5 nm": 11.8, "10 nm": 8.89, "20 nm": 7.37}, "line": {"5 nm": 17.3, "10 nm": 11.5, "20 nm": 8.6}}, "(111), with the current along [10-1]": {"film": {"5 nm": 11.5, "10 nm": 8.8, "20 nm": 7.33}, "line": {"5 nm": 17.3, "10 nm": 11.5, "20 nm": 8.6}}, "(111), with the current at right angles to [10-1]": {"film": {"5 nm": 11.5, "10 nm": 8.8, "20 nm": 7.33}, "line": {"5 nm": 16.8, "10 nm": 11.3, "20 nm": 8.56}}}, "mean_resistivity_of_a_10_nm_line": {"range_across_methods_as_percent_of_their_mean": 7.9, "over_copper's_in_the_same_functional": {"r²SCAN": 1.4, "PBEsol": 1.38, "RPBE": 1.38, "r²SCAN with spin–orbit coupling": 1.46}}, "mean_resistivity_of_a_5_nm_line": {"range_across_methods_as_percent_of_their_mean": 7.0, "over_copper's_in_the_same_functional": {"r²SCAN": 1.16, "PBEsol": 1.14, "RPBE": 1.14, "r²SCAN with spin–orbit coupling": 1.2}}, "run_times": ["r²SCAN relaxation of the crystal, with a search for lower electronic states, in the DFT code (2 atoms): 21 s on 32 vCPUs (AMD EPYC 9755).", "PBEsol relaxation of the crystal, with a search for lower electronic states, in the DFT code (2 atoms): 12 s on 32 vCPUs (AMD EPYC).", "RPBE relaxation of the crystal, with a search for lower electronic states, in the DFT code (2 atoms): 20 s on 32 vCPUs (AMD EPYC 9755).", "r²SCAN phonons and phonon-limited resistivity, in the DFT code (2 atoms): 197 s on 32 vCPUs (Intel Xeon).", "PBEsol phonons and phonon-limited resistivity, in the DFT code (2 atoms): 62 s on 32 vCPUs (AMD EPYC).", "RPBE phonons and phonon-limited resistivity, in the DFT code (2 atoms): 77 s on 32 vCPUs (AMD EPYC 9755).", "r²SCAN with spin–orbit coupling phonons and phonon-limited resistivity, in the DFT code (2 atoms): 592 s on 32 vCPUs (Intel Xeon)."]}